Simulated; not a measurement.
{"formula": "Rb2GeF6", "space_group": "P-3m1", "property": "phonon spectrum", "method": {"name": "harmonic phonons by finite displacements in r²SCAN", "program": "The DFT code for the forces and phonopy 4.13 for the interpolation, with our own scripts for the force constants and sums", "known_error": "In our tests of r²SCAN on insulators without moments, the highest optical frequency at Γ, without any longitudinal shift, was typically 1.3% from the measured one (91 crystals) and the entropy at 298 K 1.2% (62), with nine in ten within about 6 and 4%, but one soft polar mode was 30% too low."}, "notes": ["The force constants are from frozen waves at 6 distinct wavevectors, on a superlattice that is at least 11 Å across.", "The LO–TO splitting is from Born charges and ε∞ found by perturbation theory with r²SCAN.", "The optical frequencies at Γ are without the shift of the longitudinal modes.", "The sums over the modes are given whether or not the crystal survives to each temperature, and leave out anharmonicity and thermal expansion.", "An instability between the calculated wavevectors could be missed, as could a weak one to a uniform strain.", "The Debye temperature is that of a Debye spectrum with the same mean frequency, and can lie far from the usual one, which rests on the sound waves.", "The dispersion's lines are in the reciprocal axes of the conventional cell, and run from Γ up to the wave that doubles the primitive cell. A point with * is interpolated, which is least sure for the lowest branches, and can make a real mode imaginary. At ζ = 0 the longitudinal modes have their shift for that direction.", "The remaining notes are on the crystal's structure and ground state.", "The gap of a halide in r²SCAN is typically 25 to 35% too narrow, by our tests."], "values": {"has_imaginary_modes": false, "highest_frequency_cm-1": 634, "optical_frequencies_at_gamma_cm-1": [71, 78, 79, 79, 104, 104, 107, 111, 111, 217, 217, 240, 311, 322, 323, 323, 342, 342, 461, 461, 574, 586, 586, 604], "highest_longitudinal_frequency_at_gamma_cm-1": 634, "frequencies_at_zone_boundary_cm-1": {"M": [46, 57, 60, 65, 68, 89, 92, 102, 108, 116, 116, 120, 215, 220, 246, 308, 319, 321, 331, 346, 372, 460, 480, 562, 587, 603, 630], "A": [52, 52, 69, 69, 75, 93, 96, 101, 101, 110, 110, 116, 201, 201, 237, 309, 327, 327, 341, 341, 353, 467, 467, 580, 580, 604, 618], "L": [56, 62, 66, 75, 85, 98, 98, 100, 104, 104, 110, 128, 198, 203, 243, 300, 323, 334, 344, 344, 362, 467, 491, 580, 581, 596, 602]}, "dispersion_cm-1": {"(ζ, 0, 0)": {"ζ = 0": [0, 0, 0, 71, 78, 79, 79, 104, 104, 107, 111, 149, 217, 218, 240, 311, 322, 323, 323, 342, 375, 461, 461, 574, 586, 604, 634], "ζ = 1/4*": [28, 33, 61, 69, 72, 79, 86, 95, 102, 111, 118, 140, 216, 219, 243, 310, 321, 321, 327, 344, 374, 460, 470, 569, 586, 603, 632], "ζ = 1/2": [46, 57, 60, 65, 68, 89, 92, 102, 108, 116, 116, 120, 215, 220, 246, 308, 319, 321, 331, 346, 372, 460, 480, 562, 587, 603, 630]}, "(ζ, ζ, 0)": {"ζ = 0": [0, 0, 0, 71, 78, 79, 79, 104, 104, 107, 111, 149, 217, 218, 240, 311, 322, 323, 323, 342, 375, 461, 461, 574, 586, 604, 634], "ζ = 1/3*": [45, 59, 59, 72, 82, 82, 98, 98, 108, 108, 117, 121, 218, 218, 248, 308, 321, 322, 322, 362, 362, 470, 470, 561, 603, 609, 609], "ζ = 1/2": [46, 57, 60, 65, 68, 89, 92, 102, 108, 116, 116, 120, 215, 220, 246, 308, 319, 321, 331, 346, 372, 460, 480, 562, 587, 603, 630]}, "(0, 0, ζ)": {"ζ = 0": [0, 0, 0, 71, 79, 79, 104, 104, 107, 111, 111, 119, 217, 217, 240, 322, 323, 323, 342, 342, 342, 461, 461, 586, 586, 604, 624], "ζ = 1/4": [31, 31, 54, 74, 77, 77, 101, 101, 111, 111, 111, 114, 209, 209, 239, 315, 325, 325, 342, 342, 349, 464, 464, 583, 583, 603, 621], "ζ = 1/2": [52, 52, 69, 69, 75, 93, 96, 101, 101, 110, 110, 116, 201, 201, 237, 309, 327, 327, 341, 341, 353, 467, 467, 580, 580, 604, 618]}}, "density_of_states": {"bin_width_cm-1": 40, "percent_of_modes": [1, 16, 23, 4, 1, 7, 3, 4, 16, 3, 0, 6, 1, 0, 8, 7]}, "mean_frequency_cm-1": 260, "mean_frequency_by_element_cm-1": {"Rb": 83, "Ge": 309, "F": 311}, "debye_temperature_of_the_mean_frequency_K": 499, "widest_gap_cm-1": 85, "branch_groups": [{"branches": 12, "range_cm-1": [0, 149], "kinetic_energy_percent": {"Rb": 50, "F": 40, "Ge": 10}}, {"branches": 2, "range_cm-1": [198, 220], "kinetic_energy_percent": {"F": 100}}, {"branches": 1, "range_cm-1": [237, 248], "kinetic_energy_percent": {"F": 100}}, {"branches": 6, "range_cm-1": [300, 375], "kinetic_energy_percent": {"F": 85, "Ge": 15}}, {"branches": 2, "range_cm-1": [460, 491], "kinetic_energy_percent": {"F": 100}}, {"branches": 4, "range_cm-1": [561, 634], "kinetic_energy_percent": {"F": 78, "Ge": 22}}], "zero_point_energy_meV_per_atom": 48.4, "vibrational_free_energy_meV_per_atom": {"50 K": 48, "100 K": 44, "200 K": 27, "298 K": 1, "600 K": -117, "1000 K": -331}, "vibrational_entropy_J_per_K_mol_atoms": {"50 K": 4.1, "100 K": 10.7, "200 K": 21.2, "298 K": 29.1, "600 K": 44.9, "1000 K": 57.3}, "isochoric_heat_capacity_J_per_K_mol_atoms": {"50 K": 7.0, "100 K": 12.2, "200 K": 18.2, "298 K": 21.1, "600 K": 23.8, "1000 K": 24.5}, "isochoric_specific_heat_at_298_K_J_per_g_K": 0.531, "mean_on_site_force_constant_N_per_m": {"Rb": 39, "Ge": 604, "F": 143}, "rms_displacement_along_one_axis_at_298_K_Å": {"Rb": 0.134, "Ge": 0.107, "F": 0.141}, "rms_displacement_along_one_axis_at_0_K_Å": {"Rb": 0.052, "Ge": 0.041, "F": 0.068}, "rms_displacement_by_axis_at_298_K_Å": {"Rb": {"c": 0.149, "perpendicular to c": 0.126}, "Ge": {"c": 0.117, "perpendicular to c": 0.102}, "F": {"c": 0.151, "perpendicular to c": 0.136}}}, "structure": {"cell": {"a": 5.828, "c": 4.771}, "sites": [["Rb", "2d", "1/3", "2/3", 0.3018], ["Ge", "1a", 0, 0, 0], ["F", "6i", 0.1481, 0.8519, 0.7868]], "relaxed_in": "r²SCAN", "starting_structure": "a measured one from the Crystallography Open Database"}, "ground_state": {"method": "r²SCAN", "program": "dft", "energy_above_hull_meV_per_atom": 0, "magnetic_order": "none"}, "notes_on_the_results": {"notes": ["The zone's boundary is listed only where a wave doubles the cell. The softest mode there has 50% of its kinetic energy on F, 32% on Ge and 18% on Rb, and moves the atoms mostly along c."]}, "run_times": {"this_property": ["r²SCAN single point, 9 runs (9 atoms, 128 k-points): 9 to 18 s each on 4 vCPUs (AMD EPYC), summing to 2.2 min.", "r²SCAN single point, 34 runs: from 8 s (18 atoms, 64 k-points) to 17 s (36 atoms, 32 k-points) on 16 vCPUs (AMD EPYC), summing to 6.5 min.", "r²SCAN DFPT permittivity and Born charges with their ground state (9 atoms, 80 k-points, further k-points of its own for the field's response): 12 s on 4 vCPUs (AMD EPYC).", "phonopy, phonon spectrum and thermal properties from given force constants (9 atoms): 3 s on 4 vCPUs (AMD EPYC).", "phonopy, phonon density of states from given force constants (9 atoms): 2 s on 4 vCPUs (AMD EPYC).", "phonopy, phonon dispersion from given force constants (9 atoms): 2 s on 4 vCPUs (AMD EPYC).", "Together these used 1.9 vCPU-hours."]}}